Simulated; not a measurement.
{"material": "amorphous Ge₂₅Sb₉Te₄₀Se₂₆", "family": "selector and phase-change alloys", "design": {"base": "Te", "second": "Se", "second_percent": 26, "third": "Ge", "third_percent": 25, "fourth": "Sb", "fourth_percent": 9}, "nominal_atomic_percent": {"Ge": 25.0, "Sb": 9.0, "Se": 26.0, "Te": 40.0}, "method": "A learned potential (a NEP) cooled 6 melts of about 100 atoms (starting temperature 1200 K) at 0.7 K/ps, under 0.3 GPa, and another, PET-MAD, annealed them. r²SCAN+rVV10 then relaxed each glass's atoms and volume at 0 K. The melts were cooled under a load, which was chosen to bring six trial glasses near their measured densities. So fast a quench leaves more disorder than a real glass has, and the composition may really crystallise or unmix. VASP then calculated the cells in r²SCAN+rVV10 at one k-point, without spin. A cell counts as relaxed if no force is over 0.15 eV/Å. A learned potential proposes how the ions follow a strain or a field, and directions in which it slides are pinned. That can leave one cell's modulus a fifth too high. The moduli are Voigt's averages, an upper bound. Neighbours are counted within 0.4 Å of the sum of their covalent radii but not across four-membered rings, and their means are over the atoms. The mean bond length averages each kind of bond's median. The formation energy is from the elements' crystals and molecules, whose runs had their own cutoff and k-meshes, with no correction. The electrons' responses are plain r²SCAN's. The spectrum is of independent electrons on a finer mesh, with the empty bands raised by HSE06's shift. Tauc's line is fitted where α is 100,000 to 400,000 per cm. The index is at 1550 nm, from that spectrum alone. The index leaves out the defects' absorption, below the Tauc gap or under 0.25 eV in r²SCAN. A nearly gapless cell's index can be a fifth from the others'.", "check_against_measurements": {"summary": "Against measurements on chalcogenide films and glasses, this method's mean error, and its root-mean-square error in a change, were: density 3% low and 4% (32 cases, and 1 with no value); Young's modulus 14% low and 20% (32 cases); index 7% high and 11% (18 cases); dielectric constant κ 4% high and 24% (8 cases, and 2 with no value); Tauc gap 22% low and 29% (27 cases). Over amorphous materials of all sorts, they were 1% high and 2% for 50 bond lengths, and 1% high and 13% for 53 coordination numbers. Between like materials the Tauc gap did no better than predicting no change. There were too few cases to judge dielectric constant κ. No formation energy or thermal conductivity was compared.", "properties": {"density": {"bar": "met", "least_change_taken_as_resolved": "10%"}, "Young's modulus": {"bar": "missed, with an error in a change of 20%, against a bar of 13% and 44% for predicting no change", "least_change_taken_as_resolved": "22%"}, "refractive index": {"bar": "missed, with an error in a change of 11%, against a bar of 3.5% and 22% for predicting no change", "least_change_taken_as_resolved": "13%"}, "mean bond length": {"bar": "missed, with an error in a change of 2.7% among films, against a bar of 2% and 22% for predicting no change", "least_change_taken_as_resolved": "4%"}, "mean coordination number": {"bar": "missed, with an error in a change of 13% (15% among films), against a bar of 10% and 69% for predicting no change", "least_change_taken_as_resolved": "17%"}}, "failed": {"Tauc gap, between like materials": "an error in a change of 29%, against a bar of 9% and 24% for predicting no change"}}, "remarks": ["Tauc's line is fitted to the cells' mean r²SCAN spectrum of independent electrons, raised by that much, where α is 100,000 to 400,000 cm⁻¹."], "density_g_per_cm3": {"mean": 5.081, "standard_error": 0.03, "cells": 6}, "youngs_modulus_gpa": {"mean": 19.203, "standard_error": 0.802, "cells": 6}, "refractive_index": {"mean": 3.593, "standard_error": 0.097, "cells": 4}, "static_dielectric_constant": {"mean": 19.885, "standard_error": 1.343, "cells": 3}, "tauc_gap_ev": {"mean": 0.924, "standard_error": 0.081, "cells": 4}, "mean_coordination": {"mean": 2.633, "standard_error": 0.016, "cells": 6}, "mean_bond_length_angstrom": {"mean": 2.599, "standard_error": 0.008, "cells": 6}, "formation_energy_ev_per_atom": {"mean": -0.051, "standard_error": 0.001, "cells": 6}, "reuss_lower_bound_on_youngs_modulus_gpa": 17.16, "neighbours": {"Ge": {"Ge": {"number": 0.213, "median_distance_angstrom": 2.529}, "Sb": {"number": 0.053, "median_distance_angstrom": 2.718}, "Se": {"number": 1.713, "median_distance_angstrom": 2.394}, "Te": {"number": 1.847, "median_distance_angstrom": 2.628}}, "Sb": {"Ge": {"number": 0.148, "median_distance_angstrom": 2.718}, "Se": {"number": 0.981, "median_distance_angstrom": 2.648}, "Te": {"number": 2.0, "median_distance_angstrom": 2.874}}, "Se": {"Ge": {"number": 1.647, "median_distance_angstrom": 2.394}, "Sb": {"number": 0.34, "median_distance_angstrom": 2.648}, "Te": {"number": 0.051, "median_distance_angstrom": 2.623}}, "Te": {"Ge": {"number": 1.154, "median_distance_angstrom": 2.628}, "Sb": {"number": 0.45, "median_distance_angstrom": 2.874}, "Se": {"number": 0.033, "median_distance_angstrom": 2.623}, "Te": {"number": 0.525, "median_distance_angstrom": 2.799}}}, "spectrum": {"note": "Near and below the gap it includes the defect states that so fast a quench leaves.", "photon_energy_ev": [0.4, 0.9, 1.4, 1.9, 2.4, 2.9, 3.4, 3.9], "epsilon_2": [0.0, 0.521, 3.962, 7.928, 11.16, 12.3, 11.471, 10.506]}, "notes_on_the_results": {"remarks": ["Cell 4 gave no response to a field. The electrons didn't reach self-consistency.", "HSE06's highest filled and lowest empty levels at Γ, which may be a defect's, lie 0.91, 0.89, 0.80, 0.84 eV apart in the cells. It puts the six levels on each side of the gap 0.38 eV further apart, on average, than r²SCAN does.", "The cells' own indices are 3.730, 3.431, 3.414, 3.781, and those cells' mean density is 5.079 g/cm³."]}, "run_times": ["melt and quench on a learned NEP in LAMMPS, and an anneal on PET-MAD-S 1.6, 6 runs (99 to 101 atoms): 665 to 872 s each on 4 vCPUs (AMD EPYC, Intel Xeon).", "r²SCAN+rVV10 relaxation in VASP, 6 runs (99 to 101 atoms): 792 to 1,441 s each on 16 vCPUs (AMD EPYC).", "r²SCAN response to a field in VASP, 3 runs (99 to 101 atoms): 3,012 to 3,728 s each on 16 vCPUs (AMD EPYC).", "r²SCAN+rVV10 force constants in VASP, 3 runs (99 to 101 atoms): 685 to 842 s each on 16 vCPUs (AMD EPYC).", "r²SCAN+rVV10 elastic constants in VASP, 6 runs (99 to 101 atoms): 794 to 2,070 s each on 16 vCPUs (AMD EPYC, Intel Xeon).", "HSE06 levels in VASP, 4 runs (99 to 101 atoms): 222 to 378 s each on 16 vCPUs (AMD EPYC, Intel Xeon).", "r²SCAN optical spectrum in VASP, 4 runs (99 to 101 atoms): 514 to 952 s each on 16 vCPUs (AMD EPYC).", "r²SCAN response to a field in VASP, with no result: 8,891 s on 16 vCPUs (AMD EPYC)."]}